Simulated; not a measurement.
{"formula": "SrWO4", "space_group": "I4_1/a", "property": "electronic permittivity and Born charges", "method": {"name": "HSE06 perturbation theory, with the ions held, on the structure from r²SCAN", "program": "dft", "known_error": "In our tests of HSE06 on 19 crystals without moments, the electronic permittivity was typically 2% from the measured one, and at worst 35% too low."}, "notes": ["The indices and the reflectance, at normal incidence, hold well below the gap and above the vibrations, and the polarisability is by Clausius and Mossotti's relation. A single permittivity is a mean over directions, and the single index and the reflectance follow from the mean electronic permittivity. The principal indices are listed lowest first, and the birefringence is their spread.", "Tensors have x along a and y in the plane of a and b, and a Born tensor is that of the atom at its site's listed position, with a row for each direction of the field.", "The structure's stability wasn't tested in HSE06.", "The values leave out spin–orbit coupling.", "The remaining notes are on the crystal's structure and ground state.", "In a wide-gap oxide of Ti, V, Nb, Ta, Mo or W, the gap in r²SCAN is typically 0 to 15% below the measured edge of absorption, by our tests."], "structure": {"origin_choice": 2, "cell": {"a": 5.431, "c": 11.936}, "sites": [["Sr", "4a", 0, 0.25, 0.125], ["W", "4b", 0, 0.25, 0.625], ["O", "16f", 0.1411, 0.015, 0.7076]], "relaxed_in": "r²SCAN", "starting_structure": "a calculated one from the Materials Project"}, "values": {"electronic_permittivity": 3.23, "refractive_index": 1.8, "principal_refractive_indices": [1.795, 1.795, 1.803], "birefringence": 0.008, "reflectance_below_the_gap": 0.081, "electronic_polarisability_Å3_per_formula_unit": 8.96, "electronic_permittivity_tensor": [[3.22, 0, 0], [0, 3.22, 0], [0, 0, 3.25]], "born_charges_e": [{"site": "Sr", "mean": 2.82, "tensor": [[2.88, -0.13, 0], [0.13, 2.88, 0], [0, 0, 2.7]]}, {"site": "W", "mean": 4.39, "tensor": [[4.28, 0.18, 0], [-0.18, 4.28, 0], [0, 0, 4.6]]}, {"site": "O", "mean": -1.8, "tensor": [[-1.5, 0.68, -0.56], [0.71, -2.08, 0.76], [-0.47, 0.84, -1.83]]}]}, "measured": ["Measured: refractive index 1.8719 (at 589 nm, along c).", "Measured: refractive index 1.8897 (scheelite, single crystal, at 632.8 nm, in the basal plane, minimum deviation prism)."], "ground_state": {"method": "r²SCAN", "program": "dft", "energy_above_hull_meV_per_atom": 0, "magnetic_order": "none"}, "run_times": {"this_property": ["HSE06 single point (12 atoms, 16 k-points): 8 s on 16 vCPUs (AMD EPYC).", "HSE06 DFPT permittivity and Born charges with their ground state (12 atoms, 16 k-points): 2.3 min on 16 vCPUs (AMD EPYC).", "Together these used 39 vCPU-minutes."]}}